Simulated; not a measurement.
{"formula": "Ba2AgTeO6", "space_group": "I4/m", "property": "surface energy and band edges", "of": {"face": "(0 0 1)", "termination": "half a plane of Ba, with O at 0.32 Å beneath it as cut"}, "method": {"name": "r²SCAN on a slab, with HSE06 for the band edges that are marked so", "program": "dft", "known_error": "Magnets with a gap are untested, and on ten faces of other crystals ionisation energies were on average 0.8 eV too low in r²SCAN and 0.4 eV off in HSE06, and up to 1.7 and 1.1 too low."}, "notes": ["The slab was started in the crystal's magnetic order, and no other was tried at the face.", "The band edges given are the crystal's own.", "The surface stress is rough: in our test on one face of a metal, it went from 0.8 to 1.9 N/m with the mesh and the thickness.", "The moments are sizes, for each element's outermost atoms, however deep those lie. Each is within a sphere whose radius is about 0.4 of its atom's shortest bond, so a change in that bond at the face changes the value by that alone.", "The cut leaves half of one plane on each side, and a face that ends in a whole plane can have very different values.", "The cut breaks 36.4 Ba–O (2.79 to 3.27 Å) and 6.1 Ag–O (2.56 Å) bonds per nm², for the two new faces together.", "The slab's atoms weren't shaken in DFT, so any distortion that orders the orbitals at the face may have been missed. In our tests with a U on six faces whose ions have a choice of orbitals, shaking lowered two surface energies, by 12 and 23%.", "The slab is bare and stoichiometric. A learned potential (PET-OMat) chose its cut and starting positions, from which r²SCAN relaxed it, with its middle held. A reconstruction may have been missed.", "The values leave out spin–orbit coupling.", "The remaining notes are on the crystal's structure and ground state.", "r²SCAN can choose the wrong magnetic order, or give one to a crystal that really has none."], "caution": "Some of these results are doubtful; see the notes after them.", "structure": {"cell": {"a": 5.741, "c": 8.952}, "sites": [["Ag", "2a", 0, 0, 0], ["Ba", "4d", 0, 0.5, 0.25], ["Te", "2b", 0, 0, 0.5], ["O", "4e", 0, 0, 0.2858], ["O", "8h", 0.2197, 0.3081, 0]], "relaxed_in": "r²SCAN", "starting_structure": "a calculated one, made by putting other elements into a structure from the Materials Project or the Crystallography Open Database and relaxing it with the learned potential PET-OMat", "slab": {"atoms": 100, "thickness_A": 22.4, "surface_cell": {"a": 5.74, "b": 11.48, "gamma": 90.1}}}, "values": {"surface_energy_J_per_m2": 1.0, "ionisation_energy_eV": 3.59, "electron_affinity_eV": 3.14, "ionisation_energy_hse06_eV": 4.31, "electron_affinity_hse06_eV": 2.8, "work_function_eV": 3.37, "gap_at_face_eV": 0.0, "tensile_surface_stress_averaged_over_directions_N_per_m": -0.3, "outer_atoms_move_out_from_slab_middle_A": {"Ba": -0.48}, "moment_within_spheres_of_topmost_atoms_μB": {"Ag": 0.0}, "their_moment_within_spheres_in_the_crystal_μB": {"Ag": 0.41}}, "ground_state": {"method": "r²SCAN", "program": "dft", "energy_above_hull_meV_per_atom": 0, "magnetic_order": "antiferromagnetic"}, "notes_on_the_results": {"notes": ["The slab has no gap. That may be because its faces have states of their own, but also because its d or f electrons have filled other orbitals than in the crystal, so all its values are doubtful.", "HSE06 was run on a mesh that is coarse for a slab with no gap, so its band edges are less sure.", "The remaining notes are on the crystal's structure and ground state.", "Without a U, the gap in r²SCAN of a compound with moments on an open d shell can be several times too narrow."]}, "run_times": {"this_property": ["The learned potential PET-OMat, first guess at the structure, which DFT may not use (20 atoms): 9 s on 4 vCPUs (AMD EPYC).", "The learned potential PET-OMat, screening and relaxations of candidate slabs, 4 runs: from 1.7 min (at most 96 atoms, 1 face) to 9.3 min (at most 96 atoms, 11 faces) on 16 vCPUs (AMD EPYC), summing to 17 min.", "r²SCAN relaxation in a fixed cell, 11 runs (spin-polarised, cell with vacuum): from 71 s (60 atoms, 8 k-points, 6 steps) to 9.2 min (120 atoms, 28 k-points, 5 steps) on 16 vCPUs (AMD EPYC), summing to 50 min.", "r²SCAN single point, 18 runs: from 13 s (20 atoms, 108 k-points) to 18 min (120 atoms, 60 k-points, spin-polarised, cell with vacuum) on 16 vCPUs (AMD EPYC), summing to 60 min.", "r²SCAN single point with band energies, 4 runs (spin-polarised): from 8 s (20 atoms, 24 k-points, bands at 1 k-point) to 5.5 min (120 atoms, 9 k-points, bands at 14 k-points, cell with vacuum) on 16 vCPUs (AMD EPYC), summing to 10 min.", "HSE06 single point with band energies (20 atoms, 24 k-points, bands at 7 k-points, spin-polarised): 51 s on 16 vCPUs (AMD EPYC).", "HSE06 single point, 4 runs (cell with vacuum): from 2.7 min (80 atoms, 4 k-points) to 24 min (80 atoms, 8 k-points, spin-polarised) on 16 vCPUs (AMD EPYC), summing to 43 min.", "Together these used 48 vCPU-hours.", "These runs were for 4 cuts of its faces together."]}}